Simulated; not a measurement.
{"formula": "V2WTe6", "space_group": "C2/m", "property": "electric field gradients and quadrupole couplings", "method": {"name": "r²SCAN+rVV10", "program": "dft", "known_error": "In our tests on 74 crystals, none a known magnet or with a U, 83 quadrupole couplings lay typically 10% from the measured ones, but small ones can be far off, and in four salts with nearly degenerate d orbitals Fe's Mössbauer splittings were mostly 1.6 to 3 times too large."}, "notes": ["The gradients are for atoms at rest. Vzz is the tensor's principal value of largest size. A coupling is the size of eQVzz/h, for the isotope's tabulated quadrupole moment Q (Stone, IAEA, INDC(NDS)-0833, 2021). A site's number counts its element's sites in the structure's order.", "Spin–orbit coupling is left out, which can move the gradients at and beside W and Te. In our tests it moved some heavy elements' by next to nothing, and Bi's in Bi₂Se₃ by over half.", "We haven't compared a gradient at W with measurement, so the known error doesn't cover it.", "The gradients are those of the magnetic state, whose order, uneven filling of the orbitals or slight distortion can give a site a gradient or an asymmetry that the structure's symmetry forbids. Where it makes a site's atoms differ, the largest is given. An NQR line leaves out the hyperfine field of that order, which would split it.", "The remaining notes are on the crystal's structure and ground state.", "r²SCAN+rVV10 can give a metal moments that are too large, or that the real one lacks, and can choose the wrong order."], "caution": "Some of these results are doubtful; see the notes after them.", "structure": {"cell": {"a": 17.418, "b": 3.586, "c": 8.135, "beta": 112.78}, "sites": [["V", "4i", 0.3459, 0, 0.6939], ["W", "2a", 0, 0, 0], ["Te", "4i", 0.1681, 0, 0.0767], ["Te", "4i", 0.1719, 0, 0.5712], ["Te", "4i", 0.4956, 0, 0.2522]], "relaxed_in": "r²SCAN+rVV10", "starting_structure": "a guess, made by putting other elements into a known structure and scaling its cell"}, "values": {"sites": {"V": {"Vzz_1e21_V_per_m2": -4.3, "asymmetry": 0.4, "Vzz_axis": "at 36° to its shortest bond (to Te)", "isotope": "51V", "quadrupole_coupling_size_MHz": 5.41, "highest_NQR_line_MHz": 1.14}, "W": {"Vzz_1e21_V_per_m2": -20.8, "asymmetry": 0.61}, "Te1": {"Vzz_1e21_V_per_m2": -20.1, "asymmetry": 0.51}, "Te2": {"Vzz_1e21_V_per_m2": -21.2, "asymmetry": 0.37}, "Te3": {"Vzz_1e21_V_per_m2": -20.6, "asymmetry": 0.26}}}, "ground_state": {"method": "r²SCAN+rVV10", "program": "dft", "energy_above_hull_meV_per_atom": 131, "magnetic_order": "antiferromagnetic"}, "notes_on_the_results": {"notes": ["By Löwdin's projections, V's d orbitals hold 3.92 electrons, and dxy + dx²−y² − (dxz + dyz)/2 − dz² is −0.19, with z along the axis of Vzz. These counts move charge from anions to cations, so they compare only between sites with like neighbours, and to about 0.03 electron. A positive imbalance makes Vzz more positive, but uneven p orbitals, which aren't counted, often outweigh it.", "At W, Te1, Te2 and Te3, a coarser mesh of k-points may change the gradient by up to a quarter, or by 0.04 × 10²¹ V/m² where it is small.", "The remaining notes are on the crystal's structure and ground state.", "The ground state's bands, in r²SCAN+rVV10, touch or overlap only slightly, and that functional can close a real gap."]}, "run_times": {"this_property": ["r²SCAN+rVV10 single point with electric field gradients, 2 runs (9 atoms, spin-polarised): 3.0 min (864 k-points) and 5.2 min (1,800 k-points) on 16 vCPUs (AMD EPYC).", "r²SCAN+rVV10 single point (9 atoms, 405 k-points, spin-polarised): 2.3 min on 16 vCPUs (AMD EPYC).", "Together these used 2.8 vCPU-hours."]}}